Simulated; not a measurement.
{"formula": "Ca2Pt7GaAs3", "space_group": "I-4m2", "property": "relaxed structure and formation energy", "method": {"name": "r²SCAN", "program": "our DFT code", "known_error": "On compounds other than oxides and halides in our tests, it missed measured formation enthalpies by 0.06 eV per atom and volumes by 1.6% on average. Its competing phases and elements may have used any of our builds. Put on one zero, their energies agreed within 0.13 meV per atom in nine of ten, but about one magnetic run in fifty ended in another state."}, "notes": ["A learned potential took the relaxation's first steps, and DFT finished it. No distortion of lower symmetry was looked for, except any that an order of spins or orbitals brings, so the crystal may be unstable against one.", "The values with spin–orbit coupling rest on a further run, with no atom moved. All the others leave it out. In our tests on six compounds, our DFT code and VASP differed by 0.01 eV per atom on average in the coupling's effect on the formation energy.", "The hull is built from a list of measured and predicted phases of these elements, in the same method. Most of those were relaxed by a learned potential and then loosely by DFT, which in a few left the potential's cell as it was.", "In our tests the cohesive energies of 22 transition metals missed by 0.4 eV per atom on average, and a compound carries its elements' errors in proportion.", "The states at the Fermi level are averaged over about 0.1 eV.", "A label such as Pt1 counts that element's sites, in the structure's order.", "Our list of phases has no other structure of this formula, so none was compared."], "values": {"formation_energy_eV_per_atom": -0.773, "energy_above_hull_meV_per_atom": 31, "cohesive_energy_eV_per_atom": 5.03, "band_gap_eV": 0.0, "states_at_fermi_level_per_eV_per_atom": 0.33, "unenhanced_sommerfeld_coefficient_mJ_per_K2_per_mol_of_atoms": 0.77, "density_g_per_cm3": 12.36, "volume_Å3_per_atom": 17.98, "magnetic_order": "none", "formation_energy_with_spin_orbit_eV_per_atom": -0.741, "band_gap_with_spin_orbit_eV": 0.0, "states_at_fermi_level_with_spin_orbit_per_eV_per_atom": 0.31, "dimensions_of_bonding": 3, "is_polar": false, "nearest_neighbours_Å": {"Pt–As": 2.37, "Pt–Ga": 2.77, "Pt–Pt": 2.77, "Ca–Pt": 3.08}, "neighbours": {"Ca": "8 Pt (4 at 3.08, 2 at 3.38 and 2 at 3.44 Å) and 6 As (4 at 3.15 and 2 at 3.16 Å) [CaAs₆ trigonal prism]", "Pt1": "8 Pt (4 at 2.77 and 4 at 2.82 Å) and 4 Ga at 2.87 Å [cuboctahedron]", "Pt2": "3 As (1 at 2.37 and 2 at 2.43 Å) and 4 Ca at 3.08 Å [PtAs₃ trigonal plane]", "Pt3 and Pt4": "2 As at 2.48 to 2.52 Å, 6 Pt at 2.77 to 2.88 Å, 2 Ga at 2.77 to 2.82 Å and 2 Ca at 3.38 to 3.44 Å", "Ga": "12 Pt (4 at 2.77, 4 at 2.82 and 4 at 2.87 Å) [cuboctahedron]", "As1": "4 Pt at 2.43 Å and 4 Ca at 3.16 Å", "As2": "5 Pt (1 at 2.37, 2 at 2.48 and 2 at 2.52 Å) and 4 Ca at 3.15 Å"}, "lowest_mixture_of_other_formulas": [{"formula": "CaPt4As6", "space_group": "C2/c", "share_of_atoms": 0.423, "formation_energy_eV_per_atom": -0.748, "structure_is_by_analogy": true}, {"formula": "CaPt2", "space_group": "Fd-3m", "share_of_atoms": 0.346, "formation_energy_eV_per_atom": -1.024, "structure_is_from": "the Materials Project"}, {"formula": "Pt2Ga", "space_group": "Pnma", "share_of_atoms": 0.231, "formation_energy_eV_per_atom": -0.576, "structure_is_by_analogy": true}], "energy_above_that_mixture_meV_per_atom": 31}, "structure": {"cell": {"a": 4.066, "c": 28.286}, "sites": [["Ca", "4e", 0, 0, 0.3356], ["Pt", "2a", 0, 0, 0], ["Pt", "4e", 0, 0, 0.2031], ["Pt", "4f", 0, 0.5, 0.0665], ["Pt", "4f", 0, 0.5, 0.5692], ["Ga", "2b", 0, 0, 0.5], ["As", "2c", 0, 0.5, 0.25], ["As", "4e", 0, 0, 0.1192]], "relaxed_in": "r²SCAN", "before_relaxation": {"source": "a calculated one, made by putting other elements into a structure from the Materials Project or the Crystallography Open Database and relaxing it with the learned potential PET-OMat", "space_group": "I-4m2", "cell": {"a": 4.124, "c": 28.274}, "sites": [["Ca", "4e", 0, 0, 0.3362], ["Pt", "2a", 0, 0, 0], ["Pt", "4e", 0, 0, 0.2039], ["Pt", "4f", 0, 0.5, 0.0677], ["Pt", "4f", 0, 0.5, 0.5678], ["Ga", "2b", 0, 0, 0.5], ["As", "2c", 0, 0.5, 0.25], ["As", "4e", 0, 0, 0.1184]]}}, "notes_on_the_results": {"notes": ["Through its 6 As, Ca shares faces with 2 Ca, edges with 2 Ca and 9 Pt, and corners with 8 Ca (Ca–As–Ca 126 to 132°) and 10 Pt. Through its 3 As, Pt2 shares edges with 5 Ca, and corners with 2 Ca and 10 Pt (Pt–As–Pt 107 to 126°). Through their 2 As, Pt3 and Pt4 each share edges with 2 Ca, and corners with 4 Ca and 8 Pt (Pt–As–Pt 70 to 126°). That count leaves out Ga.", "The formation energy is relative to fcc Ca, fcc Pt, α-Ga and black As (not its usual form).", "No lower state came from starting with parallel spins."]}, "run_times": {"relaxation_and_ground_state": ["The learned potential PET-MAD, first guess at the structure, which DFT may not use (13 atoms): 13 s on 4 vCPUs (AMD EPYC).", "Our DFT code, r²SCAN single point, 5 runs (13 atoms): from 16 s (144 k-points, light settings) to 32 s (400 k-points) on 4 vCPUs (AMD EPYC), summing to 2.0 min.", "Our DFT code, r²SCAN relaxation, 2 runs (13 atoms): 12 s (243 k-points, 6 steps) and 22 s (400 k-points, 4 steps) on 16 vCPUs (AMD EPYC).", "Our DFT code, r²SCAN single point with band energies (13 atoms, 200 k-points, bands at 106 k-points): 22 s on 16 vCPUs (AMD EPYC).", "Our DFT code, r²SCAN single point with density of states (13 atoms, 81 k-points, 648-point k-mesh for the density of states): 35 s on 4 vCPUs (AMD EPYC).", "Our DFT code, r²SCAN+SOC single point with density of states (13 atoms, 81 k-points, 648-point k-mesh for the density of states): 46 s on 16 vCPUs (AMD EPYC).", "Together these used 39 vCPU-minutes."]}}